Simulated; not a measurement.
{"material": "amorphous Si₀.₉Hf₀.₁O₂ on Ge", "family": "amorphous insulators on silicon, germanium and other cubic channels", "design": {"channel": "Ge", "host": "Si", "guest": "Hf", "share": 0.1, "nitrogen": 0}, "what": "one periodic stack of amorphous Si₀.₉Hf₀.₁O₂ and Ge(001), with two interfaces", "formula": "Hf5Ge88O110Si42", "method": "A stack is periodic, with two abrupt interfaces on Ge(001), and has no native oxide, interlayer, hydrogen or fixed charge. The insulator has just enough extra anions to take the electrons of the faces' cut bonds. The insulator was melted and quenched between the faces by the learned potential PET-MAD, with every mass set to 25 u, under restraints that keep the channel whole, its back bonds free of anions, the anions apart and the film unpolarised. Then r²SCAN relaxed it for up to about eight steps at one k-point, with the channel's inner planes held, and lined up the two sides by the potentials at their atoms. The insulator's edges are medians over 6 cells of the glass alone, which PET-MAD quenched and r²SCAN relaxed. They are from PBE0 with 1/ε∞ of exact exchange, in one snapshot of PET-MAD's zero-point and 300 K vibrations. The channel's edges are HSE06's at r²SCAN's lattice, with the valence edge raised as spin–orbit coupling raises r²SCAN's. The code is our DFT code, but for the channel's lattice and spin–orbit shift and the glass's ε∞, which are VASP's.", "check_against_measurements": {"summary": "This method failed its check, against internal photoemission from one group on 12 channels and photoemission from seven groups on silicon. Between channels, a change in the insulator's conduction edge over the channel's valence edge was 0.68 eV off (root mean square), where 0.5 was allowed and predicting no change gives 0.70. A change of insulator was 0.69 eV off for electrons, against 0.64, and 0.87 for holes, against 0.92. Without silica, both were about twice as far off as predicting no change. Against internal photoemission, the conduction edges of insulators other than silica lay 0.5 eV too low on silicon, on average, and 0.5 eV too high on germanium. Barriers for holes were 0.7 eV too high on average, and Al₂O₃'s and HfO₂'s on silicon 0.9 to 2.3 eV too high. Nine of the alloy channels weren't compared, SiGe among them. The channel's gap, which the barrier for electrons subtracts, is unchecked, as are the density, the permittivity and the bonds.", "properties": {}}, "caveats": ["The potential feels no long-range field, and it sets where the ions near the interface end up, and so the interface's dipole. Melting eight pairs again in r²SCAN moved their mean barriers by up to 0.7 eV, and the standard errors leave that out.", "A stack has a gap if r²SCAN gives it over 0.3 eV at its one k-point. The others are averaged in, and the mean is unsound if they are the majority.", "By our own rule, a cell is partly crystallised if its cations' strongest Bragg peak is over half a perfect crystal's. Glassy ones have 0.15 to 0.4 of it, and some lie between.", "The hybrid's gaps of these glasses can miss those of real films by about 2 eV either way. Silica's is 9.9 eV against a measured 8.9 (Afanas'ev and Stesmans, 2000)."], "this_stack": {"electron_barrier_ev": 4.428, "hole_barrier_ev": 4.086, "r2scan_gap_at_one_k_point_ev": 0.664}, "mean_of_all_stacks": {"electron_barrier_ev": 4.403, "hole_barrier_ev": 4.111, "percent_with_a_gap": 80.0}, "partly_crystallised": false, "strongest_bragg_peak_of_the_cations": 0.182, "mean_atom_of_the_channel_faces": {"bonds_to_insulator_anions": 1.938, "bonds_to_insulator_cations": 0.0, "bonds_along_the_face": 0.125, "share_with_under_four_bonds": 0.062}, "largest_force_left_ev_angstrom": 0.384, "quench_ps": 13.8, "structure_from_learned_potential": {"lattice_angstrom": [[11.361, 0.0, 0.0], [0.0, 11.361, 0.0], [0.0, 0.0, 33.124]], "sites_fractional": [["Ge", 0.9902, 0.0123, 0.4327], ["Ge", 0.2294, 0.2259, 0.4278], ["Ge", 0.0279, 0.5292, 0.4324], ["Ge", 0.2395, 0.7396, 0.4322], ["Ge", 0.5528, 0.0173, 0.4322], ["Ge", 0.7518, 0.2333, 0.4219], ["Ge", 0.4353, 0.429, 0.4259], ["Ge", 0.7936, 0.7781, 0.4273], ["Ge", 0.1272, 0.3777, 0.3879], ["Ge", 0.3904, 0.1231, 0.3909], ["Ge", 0.1251, 0.8833, 0.3904], ["Ge", 0.3839, 0.6221, 0.3911], ["Ge", 0.6246, 0.3821, 0.3891], ["Ge", 0.8817, 0.1189, 0.3799], ["Ge", 0.6386, 0.8743, 0.3853], ["Ge", 0.8882, 0.6286, 0.3854], ["Ge", 0.0035, 0.2551, 0.343], ["Ge", 0.2562, 0.0014, 0.3467], ["Ge", 0.0089, 0.7566, 0.3435], ["Ge", 0.253, 0.5059, 0.3448], ["Ge", 0.5054, 0.2525, 0.3445], ["Ge", 0.7516, 0.9993, 0.3406], ["Ge", 0.5021, 0.7499, 0.3455], ["Ge", 0.7534, 0.5029, 0.3452], ["Ge", 0.125, 0.125, 0.3001], ["Ge", 0.375, 0.375, 0.3001], ["Ge", 0.125, 0.625, 0.3001], ["Ge", 0.375, 0.875, 0.3001], ["Ge", 0.625, 0.125, 0.3001], ["Ge", 0.875, 0.375, 0.3001], ["Ge", 0.625, 0.625, 0.3001], ["Ge", 0.875, 0.875, 0.3001], ["Ge", 0.0, 0.0, 0.2572], ["Ge", 0.25, 0.25, 0.2572], ["Ge", 0.0, 0.5, 0.2572], ["Ge", 0.25, 0.75, 0.2572], ["Ge", 0.5, 0.0, 0.2572], ["Ge", 0.75, 0.25, 0.2572], ["Ge", 0.5, 0.5, 0.2572], ["Ge", 0.75, 0.75, 0.2572], ["Ge", 0.125, 0.375, 0.2144], ["Ge", 0.375, 0.125, 0.2144], ["Ge", 0.125, 0.875, 0.2144], ["Ge", 0.375, 0.625, 0.2144], ["Ge", 0.625, 0.375, 0.2144], ["Ge", 0.875, 0.125, 0.2144], ["Ge", 0.625, 0.875, 0.2144], ["Ge", 0.875, 0.625, 0.2144], ["Ge", 0.0, 0.25, 0.1715], ["Ge", 0.25, 0.0, 0.1715], ["Ge", 0.0, 0.75, 0.1715], ["Ge", 0.25, 0.5, 0.1715], ["Ge", 0.5, 0.25, 0.1715], ["Ge", 0.75, 0.0, 0.1715], ["Ge", 0.5, 0.75, 0.1715], ["Ge", 0.75, 0.5, 0.1715], ["Ge", 0.125, 0.125, 0.1286], ["Ge", 0.375, 0.375, 0.1286], ["Ge", 0.125, 0.625, 0.1286], ["Ge", 0.375, 0.875, 0.1286], ["Ge", 0.625, 0.125, 0.1286], ["Ge", 0.875, 0.375, 0.1286], ["Ge", 0.625, 0.625, 0.1286], ["Ge", 0.875, 0.875, 0.1286], ["Ge", 0.996, 0.01, 0.0829], ["Ge", 0.2529, 0.246, 0.0838], ["Ge", 0.003, 0.4999, 0.0894], ["Ge", 0.2411, 0.7563, 0.0881], ["Ge", 0.4971, 0.0094, 0.0849], ["Ge", 0.7445, 0.2549, 0.0826], ["Ge", 0.4975, 0.502, 0.0836], ["Ge", 0.7456, 0.7515, 0.087], ["Ge", 0.1198, 0.3757, 0.0467], ["Ge", 0.3879, 0.1402, 0.0356], ["Ge", 0.1332, 0.8885, 0.0429], ["Ge", 0.3534, 0.622, 0.0459], ["Ge", 0.6304, 0.3896, 0.0369], ["Ge", 0.8685, 0.1348, 0.0368], ["Ge", 0.6116, 0.8699, 0.0449], ["Ge", 0.8867, 0.6323, 0.0511], ["Ge", 0.9721, 0.2981, 0.9983], ["Ge", 0.3079, 0.9591, 0.0043], ["Ge", 0.9888, 0.771, 0.0064], ["Ge", 0.2517, 0.4706, 0.9964], ["Ge", 0.5316, 0.2568, 0.9831], ["Ge", 0.7511, 0.9738, 0.0018], ["Ge", 0.4438, 0.7826, 0.0076], ["Ge", 0.7781, 0.5211, 0.002], ["O", 0.6292, 0.075, 0.5336], ["Si", 0.165, 0.0251, 0.5574], ["O", 0.4765, 0.7653, 0.767], ["O", 0.8596, 0.287, 0.8709], ["Si", 0.4507, 0.0291, 0.8566], ["O", 0.117, 0.9612, 0.9075], ["O", 0.3073, 0.6017, 0.9106], ["O", 0.198, 0.2565, 0.7243], ["O", 0.0261, 0.0374, 0.5665], ["Si", 0.5921, 0.9563, 0.6431], ["O", 0.6937, 0.8688, 0.6591], ["O", 0.7305, 0.1206, 0.899], ["O", 0.2636, 0.3204, 0.9756], ["O", 0.1824, 0.3951, 0.9053], ["Si", 0.8619, 0.1098, 0.7797], ["O", 0.2278, 0.1699, 0.9147], ["O", 0.8671, 0.403, 0.9814], ["Si", 0.8316, 0.1516, 0.8666], ["O", 0.6578, 0.1283, 0.4465], ["O", 0.4209, 0.8402, 0.5413], ["O", 0.9448, 0.0764, 0.4793], ["O", 0.5224, 0.6946, 0.8391], ["O", 0.6968, 0.4272, 0.8901], ["Si", 0.009, 0.4686, 0.7579], ["O", 0.6309, 0.9262, 0.7551], ["O", 0.8099, 0.7554, 0.7649], ["O", 0.8324, 0.8945, 0.5774], ["O", 0.3109, 0.5794, 0.713], ["O", 0.2296, 0.2922, 0.5594], ["Si", 0.9618, 0.6046, 0.8673], ["Si", 0.7221, 0.6511, 0.515], ["O", 0.671, 0.7557, 0.5434], ["O", 0.8462, 0.1033, 0.6094], ["O", 0.8947, 0.546, 0.7708], ["O", 0.583, 0.406, 0.6292], ["O", 0.2289, 0.2692, 0.6419], ["Si", 0.0922, 0.001, 0.7919], ["Si", 0.3706, 0.9961, 0.6965], ["Si", 0.3979, 0.5058, 0.6856], ["O", 0.5353, 0.0037, 0.8959], ["O", 0.2111, 0.0762, 0.7963], ["O", 0.2855, 0.795, 0.4791], ["O", 0.4968, 0.4058, 0.5565], ["O", 0.0396, 0.2759, 0.5098], ["O", 0.7867, 0.1322, 0.8205], ["Si", 0.7957, 0.4046, 0.8554], ["O", 0.701, 0.8561, 0.8246], ["Hf", 0.8149, 0.3296, 0.7095], ["O", 0.0817, 0.932, 0.7496], ["Si", 0.4376, 0.2948, 0.8268], ["Si", 0.4974, 0.9057, 0.7714], ["O", 0.9927, 0.9272, 0.6333], ["O", 0.6306, 0.3036, 0.5072], ["O", 0.74, 0.6342, 0.8273], ["Si", 0.1528, 0.8501, 0.7178], ["Si", 0.1196, 0.6687, 0.5653], ["O", 0.6761, 0.7602, 0.8955], ["Si", 0.4724, 0.6493, 0.7956], ["O", 0.9923, 0.7226, 0.9584], ["O", 0.7075, 0.9428, 0.9499], ["O", 0.335, 0.6056, 0.7926], ["O", 0.3776, 0.3668, 0.6931], ["O", 0.2531, 0.288, 0.4771], ["O", 0.4777, 0.9496, 0.8176], ["Si", 0.1791, 0.2856, 0.9367], ["O", 0.6338, 0.0947, 0.6455], ["Si", 0.547, 0.5432, 0.64], ["Hf", 0.17, 0.2446, 0.7822], ["O", 0.0592, 0.5355, 0.5602], ["O", 0.2198, 0.7598, 0.7477], ["O", 0.969, 0.5149, 0.4817], ["O", 0.3211, 0.9978, 0.8732], ["O", 0.3965, 0.515, 0.9787], ["O", 0.9133, 0.4811, 0.8498], ["Si", 0.2883, 0.257, 0.6868], ["O", 0.2442, 0.0839, 0.5937], ["O", 0.8377, 0.6018, 0.5381], ["O", 0.4533, 0.7346, 0.9567], ["O", 0.8565, 0.2868, 0.4581], ["O", 0.5212, 0.3168, 0.7878], ["O", 0.8847, 0.7208, 0.6369], ["Si", 0.6881, 0.1996, 0.5342], ["O", 0.0398, 0.3595, 0.7873], ["O", 0.7787, 0.2771, 0.6544], ["Si", 0.0055, 0.9524, 0.877], ["O", 0.4243, 0.2364, 0.6025], ["O", 0.1512, 0.5422, 0.9638], ["Si", 0.2468, 0.6225, 0.7539], ["Si", 0.746, 0.8767, 0.7784], ["O", 0.0351, 0.7182, 0.5274], ["Si", 0.5313, 0.3251, 0.5943], ["Si", 0.9218, 0.2099, 0.4937], ["Hf", 0.5758, 0.9062, 0.5341], ["O", 0.2001, 0.8926, 0.5478], ["O", 0.5871, 0.9119, 0.5964], ["O", 0.8949, 0.8809, 0.4453], ["O", 0.1285, 0.1088, 0.4314], ["Hf", 0.8177, 0.7619, 0.9328], ["O", 0.6282, 0.6353, 0.6182], ["O", 0.4119, 0.9803, 0.7428], ["O", 0.5981, 0.1215, 0.9667], ["O", 0.8616, 0.8645, 0.9954], ["O", 0.9083, 0.8685, 0.8951], ["O", 0.4579, 0.4459, 0.4787], ["O", 0.2458, 0.9287, 0.6919], ["Si", 0.2928, 0.8, 0.528], ["O", 0.959, 0.6925, 0.828], ["O", 0.5563, 0.543, 0.7809], ["O", 0.3996, 0.5395, 0.6367], ["O", 0.5368, 0.932, 0.4751], ["O", 0.8283, 0.206, 0.5312], ["O", 0.736, 0.6392, 0.9731], ["O", 0.9638, 0.4145, 0.715], ["O", 0.468, 0.9428, 0.666], ["O", 0.636, 0.5398, 0.5131], ["Si", 0.5588, 0.4194, 0.9002], ["Si", 0.0099, 0.786, 0.6417], ["O", 0.303, 0.9811, 0.9522], ["Si", 0.1807, 0.5367, 0.9149], ["O", 0.4638, 0.1661, 0.8455], ["O", 0.7237, 0.3942, 0.8134], ["O", 0.6589, 0.2428, 0.5846], ["Si", 0.1782, 0.2439, 0.5161], ["O", 0.3025, 0.3092, 0.8131], ["O", 0.5377, 0.5442, 0.6899], ["O", 0.74, 0.7014, 0.4701], ["Si", 0.9732, 0.5872, 0.5238], ["Si", 0.5555, 0.4253, 0.5125], ["O", 0.6822, 0.3985, 0.7365], ["O", 0.8729, 0.6272, 0.903], ["O", 0.0957, 0.5994, 0.8835], ["O", 0.0473, 0.2559, 0.9543], ["O", 0.3607, 0.1348, 0.6871], ["O", 0.1262, 0.55, 0.7577], ["O", 0.1469, 0.621, 0.4465], ["O", 0.4767, 0.3893, 0.8616], ["Si", 0.6213, 0.4161, 0.7798], ["Si", 0.4211, 0.6041, 0.9399], ["O", 0.5308, 0.5494, 0.9166], ["O", 0.5259, 0.3217, 0.9351], ["O", 0.0048, 0.1208, 0.7876], ["Hf", 0.7373, 0.7753, 0.6104], ["Si", 0.638, 0.048, 0.9252], ["O", 0.0541, 0.9262, 0.8312], ["Si", 0.6584, 0.7365, 0.849], ["Si", 0.7356, 0.1744, 0.6257], ["Si", 0.9229, 0.9879, 0.5955], ["O", 0.1014, 0.7267, 0.6093], ["O", 0.0681, 0.78, 0.6867], ["O", 0.1933, 0.1022, 0.5176], ["O", 0.847, 0.9724, 0.7708], ["Si", 0.8525, 0.6567, 0.7971], ["O", 0.9525, 0.085, 0.8752], ["O", 0.2551, 0.6774, 0.5503], ["Si", 0.2402, 0.0277, 0.9114], ["Si", 0.2798, 0.222, 0.599], ["O", 0.8277, 0.1904, 0.7424]]}, "structure_after_r2scan": {"lattice_angstrom": [[11.361, 0.0, 0.0], [0.0, 11.361, 0.0], [0.0, 0.0, 33.124]], "sites_fractional": [["Ge", 0.9626, 0.0253, 0.434], ["Ge", 0.2096, 0.2102, 0.4283], ["Ge", 0.0194, 0.5254, 0.4312], ["Ge", 0.2315, 0.7362, 0.4313], ["Ge", 0.542, 0.0135, 0.4315], ["Ge", 0.7336, 0.2373, 0.422], ["Ge", 0.4089, 0.4187, 0.4266], ["Ge", 0.7916, 0.778, 0.4262], ["Ge", 0.1219, 0.3723, 0.3888], ["Ge", 0.3803, 0.1216, 0.3921], ["Ge", 0.1296, 0.8751, 0.3848], ["Ge", 0.3834, 0.6213, 0.3907], ["Ge", 0.6113, 0.3904, 0.3893], ["Ge", 0.868, 0.127, 0.3781], ["Ge", 0.6337, 0.874, 0.3858], ["Ge", 0.8815, 0.6253, 0.385], ["Ge", 0.0021, 0.2544, 0.3424], ["Ge", 0.2565, 0.0015, 0.3446], ["Ge", 0.0037, 0.7513, 0.3427], ["Ge", 0.25, 0.503, 0.3454], ["Ge", 0.5007, 0.2502, 0.3455], ["Ge", 0.7472, 0.9952, 0.3404], ["Ge", 0.4997, 0.7484, 0.3449], ["Ge", 0.749, 0.4993, 0.3447], ["Ge", 0.125, 0.125, 0.3001], ["Ge", 0.375, 0.375, 0.3001], ["Ge", 0.125, 0.625, 0.3001], ["Ge", 0.375, 0.875, 0.3001], ["Ge", 0.625, 0.125, 0.3001], ["Ge", 0.875, 0.375, 0.3001], ["Ge", 0.625, 0.625, 0.3001], ["Ge", 0.875, 0.875, 0.3001], ["Ge", 0.0, 0.0, 0.2572], ["Ge", 0.25, 0.25, 0.2572], ["Ge", 0.0, 0.5, 0.2572], ["Ge", 0.25, 0.75, 0.2572], ["Ge", 0.5, 0.0, 0.2572], ["Ge", 0.75, 0.25, 0.2572], ["Ge", 0.5, 0.5, 0.2572], ["Ge", 0.75, 0.75, 0.2572], ["Ge", 0.125, 0.375, 0.2144], ["Ge", 0.375, 0.125, 0.2144], ["Ge", 0.125, 0.875, 0.2144], ["Ge", 0.375, 0.625, 0.2144], ["Ge", 0.625, 0.375, 0.2144], ["Ge", 0.875, 0.125, 0.2144], ["Ge", 0.625, 0.875, 0.2144], ["Ge", 0.875, 0.625, 0.2144], ["Ge", 0.0, 0.25, 0.1715], ["Ge", 0.25, 0.0, 0.1715], ["Ge", 0.0, 0.75, 0.1715], ["Ge", 0.25, 0.5, 0.1715], ["Ge", 0.5, 0.25, 0.1715], ["Ge", 0.75, 0.0, 0.1715], ["Ge", 0.5, 0.75, 0.1715], ["Ge", 0.75, 0.5, 0.1715], ["Ge", 0.125, 0.125, 0.1286], ["Ge", 0.375, 0.375, 0.1286], ["Ge", 0.125, 0.625, 0.1286], ["Ge", 0.375, 0.875, 0.1286], ["Ge", 0.625, 0.125, 0.1286], ["Ge", 0.875, 0.375, 0.1286], ["Ge", 0.625, 0.625, 0.1286], ["Ge", 0.875, 0.875, 0.1286], ["Ge", 0.9976, 0.0059, 0.0829], ["Ge", 0.2541, 0.2449, 0.0846], ["Ge", 0.0007, 0.5024, 0.0896], ["Ge", 0.242, 0.7485, 0.0856], ["Ge", 0.4973, 0.0087, 0.0854], ["Ge", 0.7467, 0.2513, 0.0824], ["Ge", 0.5049, 0.4924, 0.0831], ["Ge", 0.7479, 0.7487, 0.0867], ["Ge", 0.1132, 0.3691, 0.0487], ["Ge", 0.3837, 0.135, 0.0366], ["Ge", 0.1278, 0.8801, 0.0416], ["Ge", 0.3858, 0.6342, 0.0445], ["Ge", 0.6329, 0.38, 0.0349], ["Ge", 0.8687, 0.129, 0.036], ["Ge", 0.6169, 0.8735, 0.0453], ["Ge", 0.8849, 0.6291, 0.0487], ["Ge", 0.968, 0.2908, 0.9976], ["Ge", 0.2957, 0.9631, 0.0048], ["Ge", 0.9857, 0.7658, 0.0033], ["Ge", 0.2179, 0.4515, 0.9937], ["Ge", 0.527, 0.2419, 0.9849], ["Ge", 0.7508, 0.9706, 0.0007], ["Ge", 0.4486, 0.8031, 0.0056], ["Ge", 0.7771, 0.5134, 0.0012], ["O", 0.5999, 0.0766, 0.5339], ["Si", 0.1408, 0.0245, 0.5575], ["O", 0.4621, 0.7554, 0.7699], ["O", 0.8241, 0.2845, 0.8783], ["Si", 0.4319, 0.0178, 0.8585], ["O", 0.097, 0.9574, 0.9087], ["O", 0.2869, 0.5929, 0.915], ["O", 0.1849, 0.2547, 0.7253], ["O", 0.0024, 0.0369, 0.5675], ["Si", 0.5688, 0.9527, 0.6427], ["O", 0.675, 0.8695, 0.658], ["O", 0.7133, 0.0988, 0.8969], ["O", 0.2637, 0.322, 0.9669], ["O", 0.1629, 0.3888, 0.9003], ["Si", 0.8457, 0.1035, 0.7799], ["O", 0.2125, 0.1649, 0.9073], ["O", 0.8696, 0.3998, 0.9798], ["Si", 0.8138, 0.1492, 0.8674], ["O", 0.6457, 0.1262, 0.445], ["O", 0.3995, 0.8419, 0.54], ["O", 0.9173, 0.0801, 0.4809], ["O", 0.5012, 0.6801, 0.8419], ["O", 0.6704, 0.4418, 0.8901], ["Si", 0.9863, 0.4607, 0.7585], ["O", 0.6109, 0.92, 0.7552], ["O", 0.7858, 0.7475, 0.7642], ["O", 0.8078, 0.8938, 0.5763], ["O", 0.2815, 0.5493, 0.7163], ["O", 0.2043, 0.2921, 0.5597], ["Si", 0.9466, 0.5961, 0.8646], ["Si", 0.7051, 0.6498, 0.5131], ["O", 0.65, 0.7503, 0.5424], ["O", 0.8199, 0.1013, 0.6099], ["O", 0.867, 0.5329, 0.7706], ["O", 0.5614, 0.4086, 0.6302], ["O", 0.2095, 0.2635, 0.6427], ["Si", 0.0767, 0.9924, 0.7913], ["Si", 0.3487, 0.9858, 0.6965], ["Si", 0.3773, 0.4946, 0.6874], ["O", 0.516, 0.9888, 0.8979], ["O", 0.196, 0.0674, 0.7942], ["O", 0.2666, 0.7977, 0.4782], ["O", 0.485, 0.4179, 0.5571], ["O", 0.0134, 0.2776, 0.5114], ["O", 0.7755, 0.1397, 0.8204], ["Si", 0.7723, 0.4029, 0.8579], ["O", 0.6758, 0.8441, 0.8249], ["Hf", 0.7918, 0.3231, 0.7111], ["O", 0.0622, 0.9178, 0.7502], ["Si", 0.4151, 0.2856, 0.8315], ["Si", 0.4783, 0.8969, 0.7722], ["O", 0.9662, 0.9231, 0.6332], ["O", 0.6079, 0.304, 0.5074], ["O", 0.7193, 0.6246, 0.827], ["Si", 0.1324, 0.841, 0.7168], ["Si", 0.0969, 0.6682, 0.5642], ["O", 0.6602, 0.7474, 0.8964], ["Si", 0.45, 0.6389, 0.7979], ["O", 0.9885, 0.723, 0.9545], ["O", 0.6964, 0.9293, 0.9502], ["O", 0.3109, 0.6014, 0.7939], ["O", 0.369, 0.353, 0.6911], ["O", 0.2238, 0.2819, 0.4766], ["O", 0.4603, 0.9468, 0.8177], ["Si", 0.1693, 0.2787, 0.9314], ["O", 0.6054, 0.0924, 0.6443], ["Si", 0.5226, 0.5445, 0.6422], ["Hf", 0.153, 0.2371, 0.7829], ["O", 0.0399, 0.5337, 0.5589], ["O", 0.2069, 0.749, 0.7436], ["O", 0.9559, 0.5151, 0.4799], ["O", 0.3028, 0.9781, 0.8739], ["O", 0.3516, 0.5468, 0.9918], ["O", 0.8958, 0.4697, 0.85], ["Si", 0.2727, 0.249, 0.6872], ["O", 0.2247, 0.0836, 0.5924], ["O", 0.8158, 0.5911, 0.5365], ["O", 0.4377, 0.7376, 0.9564], ["O", 0.8348, 0.2897, 0.4592], ["O", 0.5017, 0.303, 0.7931], ["O", 0.862, 0.7153, 0.6351], ["Si", 0.6611, 0.2002, 0.5355], ["O", 0.0223, 0.3522, 0.7873], ["O", 0.7517, 0.2737, 0.656], ["Si", 0.9879, 0.9514, 0.8768], ["O", 0.4019, 0.2422, 0.5999], ["O", 0.1199, 0.5237, 0.9608], ["Si", 0.2228, 0.6126, 0.755], ["Si", 0.7236, 0.8684, 0.7793], ["O", 0.0101, 0.7165, 0.5266], ["Si", 0.5101, 0.3315, 0.5945], ["Si", 0.8948, 0.2134, 0.4959], ["Hf", 0.556, 0.9037, 0.5343], ["O", 0.1765, 0.8927, 0.5468], ["O", 0.5637, 0.9077, 0.596], ["O", 0.9079, 0.8766, 0.4393], ["O", 0.1124, 0.0843, 0.4298], ["Hf", 0.8067, 0.7556, 0.9318], ["O", 0.6014, 0.6374, 0.6197], ["O", 0.3893, 0.9638, 0.7425], ["O", 0.589, 0.1052, 0.9678], ["O", 0.8571, 0.8585, 0.9938], ["O", 0.8881, 0.8671, 0.893], ["O", 0.432, 0.4365, 0.4793], ["O", 0.2219, 0.923, 0.6908], ["Si", 0.2706, 0.8013, 0.5274], ["O", 0.9393, 0.6823, 0.8252], ["O", 0.5295, 0.5293, 0.783], ["O", 0.3756, 0.5373, 0.6392], ["O", 0.5295, 0.9262, 0.4742], ["O", 0.8014, 0.2056, 0.5327], ["O", 0.7329, 0.6287, 0.9713], ["O", 0.9429, 0.4059, 0.7154], ["O", 0.4457, 0.9332, 0.6656], ["O", 0.6155, 0.5425, 0.5049], ["Si", 0.5383, 0.4107, 0.904], ["Si", 0.9862, 0.7821, 0.6411], ["O", 0.2841, 0.9943, 0.9534], ["Si", 0.1586, 0.5279, 0.9126], ["O", 0.4394, 0.1576, 0.8513], ["O", 0.7037, 0.3862, 0.8155], ["O", 0.6349, 0.2447, 0.5853], ["Si", 0.1516, 0.2434, 0.5169], ["O", 0.2817, 0.3006, 0.8159], ["O", 0.5144, 0.5419, 0.6921], ["O", 0.7403, 0.7099, 0.4707], ["Si", 0.9528, 0.5835, 0.5228], ["Si", 0.5357, 0.428, 0.5116], ["O", 0.6567, 0.3842, 0.7391], ["O", 0.8624, 0.6231, 0.9011], ["O", 0.0827, 0.5948, 0.8795], ["O", 0.0456, 0.2465, 0.954], ["O", 0.3407, 0.1245, 0.6874], ["O", 0.0957, 0.5527, 0.7601], ["O", 0.1375, 0.619, 0.4435], ["O", 0.4514, 0.3828, 0.8663], ["Si", 0.5985, 0.4039, 0.7829], ["Si", 0.3966, 0.6067, 0.9449], ["O", 0.5006, 0.5258, 0.9299], ["O", 0.5248, 0.3017, 0.9358], ["O", 0.9896, 0.1119, 0.7861], ["Hf", 0.7145, 0.7726, 0.61], ["Si", 0.6233, 0.0324, 0.9256], ["O", 0.0399, 0.9225, 0.8318], ["Si", 0.6382, 0.7244, 0.85], ["Si", 0.7096, 0.1725, 0.6265], ["Si", 0.8973, 0.9863, 0.5958], ["O", 0.0787, 0.7269, 0.6079], ["O", 0.0449, 0.774, 0.6858], ["O", 0.1648, 0.1017, 0.5174], ["O", 0.8255, 0.965, 0.7747], ["Si", 0.829, 0.6474, 0.7958], ["O", 0.9383, 0.0861, 0.8745], ["O", 0.232, 0.6776, 0.5485], ["Si", 0.2221, 0.0217, 0.9107], ["Si", 0.258, 0.2221, 0.5989], ["O", 0.8117, 0.1796, 0.7413]]}, "definitions": "The barrier for holes is the channel's valence edge less the insulator's, and that for electrons is the insulator's conduction edge less the channel's. By our own rule, the glass's valence edge passes over one filled level for every 20 anions, which in oxides usually puts it 0.2 to 0.7 eV under the highest, and with nitrogen can put it further. Its conduction edge passes over up to as many empty levels that are spread over fewer than ten atoms.", "run_times": ["r²SCAN and HSE06 on the channel's crystal in our DFT code (8 atoms): 44 s on 16 vCPUs (Intel Xeon).", "melt, quench and vibrations of the glass with PET-MAD, 6 runs (114 atoms): 2,569 to 2,647 s each on 4 vCPUs (AMD EPYC).", "r²SCAN relaxation of the glass in our DFT code, 6 runs (114 atoms): 123 to 323 s each on 16 vCPUs (AMD EPYC, Intel Xeon).", "levels of the glass in our DFT code, once with HSE06 and twice with dielectric-dependent PBE0, 6 runs (114 atoms): 223 to 369 s each on 16 vCPUs (AMD EPYC, Intel Xeon).", "melt and quench of the insulator on the channel with PET-MAD, 10 runs (245 atoms): 665 to 1,480 s each on 16 vCPUs (AMD EPYC, Intel Xeon).", "r²SCAN relaxation of the stack in our DFT code, 10 runs (245 atoms): 317 to 953 s each on 16 vCPUs (AMD EPYC, Intel Xeon)."]}